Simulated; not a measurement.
{"formula": "MnCr2F8", "space_group": "I-42m", "property": "lattice thermal conductivity", "of": {"temperature_K": 600}, "method": {"name": "the phonons' Boltzmann equation with three-phonon, four-phonon and isotope scattering but none by spins, and wave-like tunnelling between branches, on forces from r²SCAN+U", "program": "The DFT code, phono3py 4.13 and FourPhonon 1.3, with our own scripts for the force constants", "known_error": "In our test of r²SCAN near 300 K on 7 crystals with such strongly damped phonons, it was typically a factor of 1.4 from the measured value, and mostly too low. None of those was a metal or a magnet, or held hydrogen."}, "notes": ["The crystal is taken as perfectly ordered, and any mixing of its elements on one kind of site, as in a solid solution, would usually lower the conductivity, and greatly if their masses differ widely.", "The conductivity is a mean over directions, for the perfect lattice as it is at 0 K, whether or not that survives to this temperature.", "The force constants were fitted to the forces in 126 randomly displaced supercells, with Born charges found by perturbation theory with PBEsol+U, on the crystal as relaxed in that, with a U of 2.8 eV on Cr and 3.9 eV on Mn.", "The forces are those of the ferromagnetic state that was calculated, at 0 K. Heat that the spins carry is left out, and so is their scattering of phonons. That scattering would lower the lattice's part, above all where the spins are disordered. In our test at 300 K, MnF₂, MnO and MnTe, and NiO and Fe₂O₃ with a U, came out at 0.7 to 1.4 times their measured conductivities, but Cr₂O₃ at 3.4 times.", "The strongest bonds set the cubic forces' share, which says little of a loosely held atom.", "The carriers' medians are weighted by the heat that each mode carries, and that of the free path needn't be the product of the other two. These medians follow whichever modes still carry the heat, so more scattering can raise them.", "Branches are counted from the lowest at each wavevector.", "The phonons' mesh has 810 wavevectors, and a listed mode's share of the heat is that of all its equivalent wavevectors together. The modes nearest Γ also stand for the longer waves that the mesh misses, so their shares, and those of the lowest frequencies, depend on the mesh. The four-phonon rates are sampled at random, so the lifetime and share of a mode that is scattered mostly that way can be far off.", "Tunnelling between branches is in the conductivity, and is left out of the shares of the heat and of the medians.", "An element's sites are numbered in the order in which the structure lists them.", "The heat capacity and the diffusivity too are the vibrations' alone.", "Wavevectors q are in the reciprocal axes of the conventional cell.", "The remaining notes are on the crystal's structure and ground state.", "In our tests on five chlorides and bromides, the gap in r²SCAN with a U was up to 1.5 eV too narrow. We have tested no fluoride, whose gap may be several eV too narrow.", "r²SCAN+U can choose the wrong magnetic order, or give one to a crystal that really has none."], "caution": "Some of these results are doubtful; see the notes after them.", "structure": {"cell": {"a": 4.639, "c": 11.409}, "sites": [["Mn", "2a", 0, 0, 0], ["Cr", "4e", 0, 0, 0.3147], ["F", "8i", 0.2049, 0.2049, 0.1889], ["F", "8i", 0.2131, 0.2131, 0.4237]], "relaxed_in": "r²SCAN+U (U = 1.7 eV on Mn and 1 eV on Cr)", "starting_structure": "a calculated one from the Open Quantum Materials Database"}, "values": {"conductivity_W_per_m_K": 2.6, "conductivity_by_axis_W_per_m_K": {"a": 3.0, "b": 3.0, "c": 1.6}, "isotopically_pure_conductivity_W_per_m_K": 2.6, "conductivity_in_100_nm_grains_W_per_m_K": 2.4, "conductivity_by_axis_within_one_100_nm_grain_W_per_m_K": {"a": 2.8, "b": 2.8, "c": 1.5}, "frequency_below_which_heat_is_carried_in_100_nm_grains_cm-1": {"50%": 93, "90%": 257}, "percent_of_heat_by_the_lowest_three_branches_in_100_nm_grains": 63, "lattice_thermal_diffusivity_mm2_per_s": 0.73, "isochoric_heat_capacity_MJ_per_m3_K": 3.51, "heat_carriers": {"median_free_path_nm": 3.8, "median_speed_km_per_s": 2.6, "median_lifetime_ps": 1.4, "percent_of_heat_capacity_that_carries_half_the_heat": 2.2}, "frequency_below_which_heat_is_carried_cm-1": {"50%": 84, "90%": 250}, "percent_of_heat_by_frequency_cm-1": {"0 to 50": 22, "50 to 100": 38, "100 to 150": 15, "150 to 200": 7, "200 to 250": 8, "250 to 300": 4, "300 to 350": 1, "over 350": 5}, "percent_of_heat_by_branch": {"1": 23, "2": 25, "3": 18, "4": 6, "5": 2, "6": 2, "7 to 33": 24}, "modes_that_carry_the_most_heat": [{"branch": 3, "at": "q = (1/9, 0, 0)", "equivalent_wavevectors": 4, "frequency_cm-1": 51, "speed_km_per_s": 6.2, "lifetime_ps": 4.7, "percent_of_heat": 3.4}, {"branch": 3, "at": "q = (1/9, 0, 1/5)", "equivalent_wavevectors": 8, "frequency_cm-1": 60, "speed_km_per_s": 5.7, "lifetime_ps": 2.9, "percent_of_heat": 2.8}, {"branch": 2, "at": "q = (1/9, 0, 1/5)", "equivalent_wavevectors": 8, "frequency_cm-1": 38, "speed_km_per_s": 3.7, "lifetime_ps": 6.0, "percent_of_heat": 2.5}, {"branch": 1, "at": "q = (1/9, 0, 0)", "equivalent_wavevectors": 4, "frequency_cm-1": 23, "speed_km_per_s": 3.0, "lifetime_ps": 14, "percent_of_heat": 2.3}, {"branch": 1, "at": "q = (1/9, 0, 1/5)", "equivalent_wavevectors": 8, "frequency_cm-1": 27, "speed_km_per_s": 2.6, "lifetime_ps": 10, "percent_of_heat": 2.0}, {"branch": 1, "at": "q = (1/9, 1/9, 0)", "equivalent_wavevectors": 4, "frequency_cm-1": 31, "speed_km_per_s": 2.8, "lifetime_ps": 16, "percent_of_heat": 1.9}, {"branch": 1, "at": "q = (1/9, 1/9, 1/5)", "equivalent_wavevectors": 8, "frequency_cm-1": 35, "speed_km_per_s": 2.8, "lifetime_ps": 9.0, "percent_of_heat": 1.8}, {"branch": 3, "at": "q = (1/9, 1/9, 1/5)", "equivalent_wavevectors": 8, "frequency_cm-1": 83, "speed_km_per_s": 5.8, "lifetime_ps": 1.9, "percent_of_heat": 1.7}], "heat_capacity_weighted_anharmonic_linewidth_percent_of_frequency": 5.1, "cubic_forces_at_classical_thermal_displacements_percent_of_harmonic": 24, "four_phonon_percent_of_heat_carrying_phonons_scattering": 24, "tunnelling_percent_of_conductivity": 28}, "ground_state": {"method": "r²SCAN+U", "program": "dft", "energy_above_hull_meV_per_atom": 42, "magnetic_order": "ferromagnetic", "kind_of_order_is_decided_in_this_method": false}, "notes_on_the_results": {"notes": ["The conductivity would be 25% higher without four-phonon scattering, and 1% lower in the relaxation-time approximation.", "Our own correction for the longest sound waves, which phono3py's mesh samples poorly, gives 7% of the conductivity.", "The grains' walls are taken to scatter every phonon. The conductivity in grains includes 0.72 W/(m K) of tunnelling, which was calculated again with the walls' scattering added to the modes' widths. The values by axis within one grain include tunnelling.", "Tunnelling isn't calculated again for the mean values without four-phonon scattering and with one isotope of each element, but is held at 0.72 W/(m K).", "By the fitted force constants, the lowest optical mode at Γ is 110 cm⁻¹, moving the atoms mostly perpendicular to c, with 100% of its kinetic energy on F (70% on F1 and 30% on F2); and the lowest mode of the waves that double the cell, at the zone-boundary point q = (0, 0, 1), is 36 cm⁻¹, moving the atoms mostly perpendicular to c, with 100% of its kinetic energy on F (51% on F2 and 49% on F1). Under 40 cm⁻¹ the fit can be off by tens of cm⁻¹, and can hide a weak instability. A mode can be low because its atoms are heavy, so these shares needn't show which atom is held most loosely.", "At 600 K its phonons are strongly damped. Heat then also shifts their frequencies, which is left out, and can change the value by a third or more.", "A separate calculation of its harmonic spectrum, by frozen waves, found no imaginary mode at its own wavevectors.", "The remaining notes are on the crystal's structure and ground state.", "The magnetic order is undecided, since the lowest states are too close to rank with confidence.", "The gap depends on the order: in r²SCAN+U and on the same k-points, another state, with opposed spins and no net moment, has a gap that is 0.22 eV wider."]}, "run_times": {"this_property": ["Drawing of randomly displaced supercells: 2 s on 4 vCPUs (AMD EPYC).", "r²SCAN+U single point, 96 runs (spin-polarised): from 10 s (55 atoms, 6 k-points) to 25 s (55 atoms, 12 k-points) on 16 vCPUs, summing to 24 min.", "r²SCAN+U single point, 34 runs (spin-polarised): from 20 s (33 atoms, 6 k-points) to 38 s (44 atoms, 6 k-points) on 4 vCPUs (AMD EPYC), summing to 16 min.", "PBEsol+U single point, 2 runs (11 atoms, spin-polarised): 8 s (75 k-points) and 14 s (288 k-points) on 4 vCPUs (AMD EPYC).", "PBEsol+U relaxation (11 atoms, 75 k-points, spin-polarised, 5 steps): 12 s on 4 vCPUs (AMD EPYC).", "PBEsol+U single point with band energies, 3 runs (11 atoms, 288 k-points, spin-polarised): from 19 s (bands at 33 k-points) to 24 s (bands at 29 k-points) on 4 vCPUs (AMD EPYC), summing to 67 s.", "PBEsol+U DFPT permittivity and Born charges with their ground state (11 atoms, 128 k-points, further k-points of its own for the field's response, spin-polarised): 21 s on 16 vCPUs (AMD EPYC).", "phono3py and FourPhonon, phonon Boltzmann transport with three-phonon scattering and randomly sampled four-phonon processes, after a fit of force constants to given forces (11 atoms, 810 three-phonon q-points): 2.6 min on 16 vCPUs (AMD EPYC).", "Together these used 8.5 vCPU-hours."]}}